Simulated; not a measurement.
{"title": "Selective deposition: Ru(tmm)(CO)₃ [tricarbonyl(trimethylenemethane)ruthenium] on a layer of the inhibitor AcOH [acetic acid] on amorphous TiO₂ with 4.1 OH per nm²", "layer": {"each_molecule_binds_by": "AcOH + OH* → C₂H₃O₂* + H₂O", "molecules_in_the_full_cell": 6, "molecules_per_nm2": 4.1, "note": "The layer is taken as given here, whether or not it would form and last at a process's temperature."}, "notation": "A star marks what is bound to the surface, and an inhibitor's group is written as its formula in square brackets.", "series": [{"series": "Selective deposition: Ru(tmm)(CO)₃ [tricarbonyl(trimethylenemethane)ruthenium] on a layer of AcOH [acetic acid] on each surface", "what_changes": "the surface"}, {"series": "Selective deposition: each precursor on a layer of AcOH [acetic acid] on amorphous TiO₂ with 4.1 OH per nm²", "what_changes": "the precursor"}, {"series": "Selective deposition: Ru(tmm)(CO)₃ [tricarbonyl(trimethylenemethane)ruthenium] on a layer of each inhibitor on amorphous TiO₂ with 4.1 OH per nm²", "what_changes": "the inhibitor"}], "method": {"slab": "The slab is a free film of fixed area, which a learned potential quenched from the melt and r²SCAN+rVV10 relaxed. Its lower part is held, and its back is bare. r²SCAN+rVV10 chose the places of three split water molecules on top, and found none of the potential's annealed forms lower. Learned potentials proposed the layer's packing. For this record DFT relaxed all but the 47 held atoms of the slab's 147 (Ti₃₆C₁₂H₁₈O₈₁), in a periodic cell of 13.00 by 13.00 Å at 120° (1.46 nm²) that is 30 Å high. Those atoms and that height are the full layer's.", "dft": "Plane-wave PAW DFT, with a cutoff of 540 eV (around which the plane waves fade out), the Γ point alone, Gaussian smearing of 0.01 eV and a dipole correction. Each gas is one molecule in a box, at the same cutoff. Structures were converged on r²SCAN+rVV10's own forces, to 0.05 eV/Å, or at worst 0.1, unless a doubt says otherwise, by our optimiser, in which a learned potential only chooses the next point. Each energy is then a single point with a search for lower electronic states, magnetic ones included. The values in HSE06-D3(BJ), optB88-vdW, rev-vdW-DF2 and ωB97M-V are such single points on r²SCAN+rVV10's structures, and not those methods' own minima or saddles.", "search": "The structures were proposed by the potential PET-MAD (PET-MAD-S 1.6, learned from r²SCAN without spin), with D3(BJ) added. For binding, the whole precursor was dropped on the layer from up to 32 starts, and the lowest were briefly annealed with the layer. A reaction's own start counts as bound too, unless the potential's way in to it has a hump that would hinder it. A lower start behind such a hump is noted, or listed as a reaction if it binds by over 1.8 eV. Each search's energies count from the lowest, in DFT, of a few forms of the layer alone, among them any lower one that it had itself made. These reactions were searched, unless a note says otherwise: the sort that is fastest on the clean face and up to two others, at the roomiest places that the layer leaves, and the likeliest of a few sorts of attack on the inhibitor. For each, the precursor was lowered into the layer from up to 32 starts, held with its bonds half made, and annealed. The lowest structures were climbed to saddles, or scanned along those bonds. Where the top was low, the precursor was also drawn back out by stages, to look for a higher point on its way in. DFT then converged the best path's top and its products, but didn't follow the path between them. A saddle has a negative curvature in DFT along the reacting bonds, and may have soft unstable motions besides. Where none was reached, the top is a structure that springs held, without the springs' energy, which can lie above or below the true saddle. Where the way in has a top too, the values are for the one whose free energy at 500 K is estimated to be higher, and each rate takes whichever is higher by its own method and temperature. A second learned potential also annealed some of the best structures, and its structure is used where DFT found that clearly lower. A lower pose or path, or another reaction altogether, may exist.", "warnings": "The optimiser's points go through the program's interface for dynamics, which can warn of a trajectory's energy whenever the search jumps to an unrelated structure. A real change of electronic state at a given structure shows against its single point, and is then listed as a doubt.", "states": "All of these are r²SCAN+rVV10's, unless a key names another method. An atom's number is its place in the cell, and a bonded neighbour is any atom within about 1.3 times the sum of the covalent radii, which at a saddle can be a mere contact. Energies count from the surface before the step, with any arriving gas far away. A slab's gap and edges are those of the whole thin slab at its k-points, surface states and underside included, so they aren't the material's own. The dipole is the whole cell's, and is positive where its positive end is on top. The room above a site is the mean distance to the inhibitors' nearest heavy atom from points 1.5, 3 and 4.5 Å above it, each counted up to 6 Å. Positions are those of the precursor and the atoms that hold it, with the vacuum along +z.", "rates": "Rates are by transition-state theory, from each named method's energies on r²SCAN+rVV10's structures, with a value for each temperature. The spread is the range of the methods' logarithms. rev-vdW-DF2 and optB88-vdW are close kin, so their agreement shows little. Gases are ideal, with their translation, rigid rotation, symmetry number and spin. Calculated vibrations are r²SCAN+rVV10's harmonic ones, of the whole molecule and of the surface's light atoms that it engages. A small imaginary one counts as real, and any under 50 cm⁻¹ is raised to that. Estimated vibrations come from a rule of ours, which turns a gas's rigid motions into soft vibrations and is fitted to calculated ones, so their prefactors are only typical ones. On 919 calculated states, most of them outside that fit, it misses the free energy's thermal part by 12% on average (about 13-fold in a rate at 280 °C), and by far more with bulky ligands, so it's shifted to match a like calculated state where there is one. For a bulky precursor that is bonded or reacting on an insulator's layer, that shift instead comes from fits of ours to how tightly its structure is held, made on about 4,000 calculated states. With each face left out in turn, they miss those states' thermal part by 5% on average (about threefold in a rate at 250 °C). They're less sure in the most crowded states, and at a top that is no saddle. Every site is taken to cover 0.2 nm², to match the calculated one, to ignore its neighbours and to trap each molecule that strikes it while it's empty. Desorption follows from that by detailed balance. “At once” marks a constant over kT/h, about 10¹³ s⁻¹, where this theory fails and no spread is given. A reaction's rate is how fast an unreacted site is converted for good, if that were its only reaction. A product can fall back until its by-product leaves, or until a further step uses it up, which is assumed to take a second. Only the time that a site spends unreacted is counted, so a rate can exceed that step's. The rate includes the wait for a molecule, so it can't exceed the collisions, and methods that all reach that limit may still differ on the barrier. Tunnelling, other conformers and a weakly bound molecule's free gliding are left out, so the spread isn't the whole error. These are single steps on an ideal face, and not rates of growth."}, "known_errors": ["This method's transition states missed our check against measurements: r²SCAN+rVV10 put 18 of 19, mostly of small molecules on silicon and metals, lower against the gas than experiments do, and was off by 0.38 eV on average (76% of their mean size, or 3.7 decades in a rate at 250 °C), and rev-vdW-DF2 by 0.30 eV (59%). A second check judged r²SCAN+rVV10's mean errors by pass marks that we fixed beforehand. Its measurements are mostly of small molecules, and its desorptions mostly of weakly bound ones, near 200 K. The 55 free-energy barriers to desorption from metals were 22% off, mostly too high, which passes, but is no better than guessing one value for all (rev-vdW-DF2 was 30% off, mostly too low, and misses). Without Au and Ag r²SCAN+rVV10's error is 32%, which would miss. The 31 on bare oxides and graphite were 18% off, which passes (rev-vdW-DF2 was 29% off, and misses). The 20 prefactors of desorption were 1.5 decades off, mostly too high, which only just passes, but is no better than guessing one value for all. The 16 free-energy barriers to a first reaction on metals were 26% off, mostly too low, which misses (rev-vdW-DF2 was 26% off, mostly too low, and misses). The 14 free-energy barriers to a layer's decomposition on metals were 51% off, mostly too high, which misses, and is no better than guessing one value for all (rev-vdW-DF2 was 50% off, and misses). The worst was four times too high, in a perfect layer that left its fragments no free site, and 3 more layers gave no value. The 10 chances that a precursor reacts at a collision were 4.2 decades off, too high in 8, which misses, and is no better than guessing one value for all (rev-vdW-DF2 was 4.0 decades off, too high in 8, and misses). About half of those references are our estimates from the dose that saturates a face, whereas the calculation is for its best site. The 12 chances that H₂ or CH₄ reacts at a collision with a metal were 1.6 decades off, too high in 12, which passes (rev-vdW-DF2 was 1.0 decades off, too high in 10, and passes). The 43 full layers' densities were 27% off, which misses. On metals the outcome was right for 42 of 43 molecules that react on heating, and 18 of 27 that leave whole, which misses. Another 5 of its slowest cases hadn't ended. No rate was checked for a precursor of Mo, Ru or Hf, on a native oxide, or for any precursor on a layer.", "The layer is one packing in a small periodic cell, on an ideal slab, and a missing molecule repeats in every cell. A real layer has a range of gaps, and boundaries and dirt, and can spread aside to make room. A co-reactant can also change it, as by hydrolysing a silane's remaining ligands. So these numbers don't say whether a real film grows. No barrier in a layer has been checked against a measurement.", "Forty cases on layers were searched again, from another seed and with twice the effort. In r²SCAN+rVV10, 76 bound states moved by 0.06 eV on average (5% of the binding), and three were lower by 0.2 to 0.9 eV. 126 reactions' tops moved by 0.15 eV (13% of their mean distance from the gas's level): 12 were lower by 0.2 to 1.3 eV, and 14 higher by 0.2 to 1.0. So the fastest rate at 250 °C moved over a hundredfold on 17 of 75 faces. Both searches share their potentials and their rules for sites, and can miss the same path.", "Outside the rates, energies are electronic ones, extrapolated to no smearing, with no zero-point, thermal or entropy terms and no spin–orbit coupling. They hold for this slab and coverage, and the slab's size wasn't varied for this case.", "These are calculated steps on ideal slabs, and no forecast of whether or where a film grows, even where the methods agree. A rule that we built on such steps called 22 of 50 published cases of selective deposition rightly (44%), where always saying “no selectivity” gets 25."], "on_the_full_layer": {"the_layer_alone": {"room_above_the_roomiest_site_Å": 3.5, "gap_eV": {"r²SCAN+rVV10": 2.88, "HSE06-D3(BJ)": 4.14}, "band_edges_from_the_vacuum_eV": {"r²SCAN+rVV10": {"highest_filled": -6.67, "lowest_empty": -3.8}, "HSE06-D3(BJ)": {"highest_filled": -7.51, "lowest_empty": -3.37}}, "dipole_e_Å": 1.1}, "binding": {"value": {"quantity": "adsorption energy of the whole precursor, which is negative where it binds", "eV": {"r²SCAN+rVV10": -0.79, "HSE06-D3(BJ)": -0.9, "optB88-vdW": -0.98, "rev-vdW-DF2": -0.68, "ωB97M-V": -0.85}, "agreement": "The slab's 5 methods with dispersion agree on the sign, and span 0.30 eV, or 38% of r²SCAN+rVV10's value."}, "held_by": "no bond or hydrogen bond, going by distances", "shortest_distances_Å": {"its O to the face's Ti": 3.41}, "height_of_its_Ru_above_the_undisturbed_layer's_highest_heavy_atom_Å": -0.1, "bader_charge_of_the_bound_molecule_e": 0.0}, "reactions": [{"sort": "loss of its CO to the gas", "equation": "Ru(tmm)(CO)₃ → Ru(tmm)(CO)₂* + CO", "outcome": "DFT converged a saddle. On the way in between the inhibitors, the potential found no hump that lay above both its own top of the reaction and a level 1.1 eV under the gas.", "doubts": ["Some of these results are doubtful; see the notes after them."], "values": [{"quantity": "energy of the saddle, from the layer and the gas apart", "eV": {"r²SCAN+rVV10": 1.15, "HSE06-D3(BJ)": 1.05, "optB88-vdW": 0.9, "rev-vdW-DF2": 1.28, "ωB97M-V": 0.9}, "agreement": "The slab's 5 methods with dispersion agree on the sign, and span 0.38 eV, or 33% of r²SCAN+rVV10's value."}, {"quantity": "barrier, from the bound precursor to the saddle", "eV": {"r²SCAN+rVV10": 1.94, "HSE06-D3(BJ)": 1.95, "optB88-vdW": 1.88, "rev-vdW-DF2": 1.97, "ωB97M-V": 1.75}, "agreement": "The slab's 5 methods with dispersion span 0.22 eV, or 11% of r²SCAN+rVV10's value."}, {"quantity": "that top less the same reaction's on the clean face, each from its own reactants apart, in its own cell and at its own best site, which needn't be the same one", "eV": {"r²SCAN+rVV10": 0.17, "HSE06-D3(BJ)": 0.25, "optB88-vdW": 0.18, "rev-vdW-DF2": 0.23}, "agreement": "The slab's 4 methods with dispersion agree on the sign, and span 0.08 eV, or 47% of r²SCAN+rVV10's value."}, {"quantity": "reaction energy with all the products on the surface, from the layer and the gas apart", "eV": {"r²SCAN+rVV10": 0.72, "HSE06-D3(BJ)": 0.64, "optB88-vdW": 0.49, "rev-vdW-DF2": 0.87, "ωB97M-V": 0.49}, "agreement": "The slab's 5 methods with dispersion agree on the sign, and span 0.38 eV, or 53% of r²SCAN+rVV10's value."}, {"quantity": "reaction energy with its last product in the gas, from the layer and the gas apart", "eV": {"r²SCAN+rVV10": 0.87, "HSE06-D3(BJ)": 0.81, "optB88-vdW": 0.69, "rev-vdW-DF2": 1.0, "ωB97M-V": 0.65}, "agreement": "The slab's 5 methods with dispersion agree on the sign, and span 0.35 eV, or 40% of r²SCAN+rVV10's value."}], "notes": ["ωB97M-V's values are less sure, since the program warned of the reaction's top (unconfirmed state)."], "states": [{"state": "the reaction's top", "energy_eV": 1.15, "lengths_Å": {"Ru148–O84": 2.74, "Ru148–C159": 2.84}, "height_of_its_Ru_above_the_undisturbed_layer's_highest_heavy_atom_Å": -0.6, "bonded_neighbours_Å": {"O84": "Ti49 1.76, Ti80 1.89", "Ru148": "C163 1.87, C161 1.90, C150 2.07, C152 2.13, C151 2.25, C149 2.31", "C159": "O160 1.13"}, "bader_charges_e": {"O84": -1.04, "Ru148": 0.88, "C159": 1.17}, "gap_eV": {"r²SCAN+rVV10": 1.45, "HSE06-D3(BJ)": 2.31}, "dipole_e_Å": 1.08}, {"state": "the products on the surface", "energy_eV": 0.72, "lengths_Å": {"Ru148–O84": 2.2, "Ru148–C159": 5.62}, "height_of_its_Ru_above_the_undisturbed_layer's_highest_heavy_atom_Å": -1.3, "bonded_neighbours_Å": {"O84": "Ti49 1.78, Ti80 1.94, Ru148 2.20", "Ru148": "C161 1.89, C163 1.89, C150 2.07, C152 2.16, C149 2.24, C151 2.27, O84 2.20", "C159": "O160 1.13"}, "bader_charges_e": {"O84": -1.08, "Ru148": 0.92, "C159": 1.21}, "gap_eV": {"r²SCAN+rVV10": 1.33, "HSE06-D3(BJ)": 2.17}, "dipole_e_Å": 0.91}, {"state": "the surface without what leaves", "energy_eV": 0.87, "lengths_Å": {"Ru148–O84": 2.19}, "height_of_its_Ru_above_the_undisturbed_layer's_highest_heavy_atom_Å": -1.2, "bonded_neighbours_Å": {"O84": "Ti49 1.77, Ti80 1.94, Ru148 2.19", "Ru148": "C163 1.88, C161 1.89, C150 2.07, C152 2.16, C149 2.25, C151 2.26, O84 2.19"}, "bader_charges_e": {"O84": -1.08, "Ru148": 0.93}, "gap_eV": {"r²SCAN+rVV10": 1.39, "HSE06-D3(BJ)": 2.25}, "dipole_e_Å": 0.94}], "positions_Å": {"the reaction's top": "Ti49 8.90 2.24 16.07; Ti80 7.19 4.29 15.15; O84 8.10 3.68 16.69; Ru148 8.21 4.72 19.22; C149 10.04 4.31 20.56; C150 8.77 3.91 21.04; C151 8.14 2.80 20.40; C152 7.87 5.01 21.30; H153 10.50 5.20 20.96; H154 10.71 3.55 20.16; H155 7.14 2.53 20.71; H156 8.75 2.02 19.97; H157 6.86 4.78 21.63; H158 8.29 5.93 21.70; C159 10.65 4.68 17.75; O160 11.76 4.67 17.96; C161 8.46 6.55 18.76; O162 8.58 7.68 18.60; C163 6.39 4.57 18.82; O164 5.25 4.41 18.80"}, "notes_on_the_results": {"doubts": ["Its saddle wasn't followed down to the reactants and the products."]}}, {"sort": "an attack at a lone pair of the inhibitor's O", "equation": "[C₂H₃O₂]* + Ru(tmm)(CO)₃ → [C₂H₃O₂]Ru(tmm)(CO)₂* + CO", "outcome": "DFT converged a saddle. On the way in between the inhibitors, the potential found no hump that lay above both its own top of the reaction and a level 1.1 eV under the gas.", "doubts": ["Some of these results are doubtful; see the notes after them."], "values": [{"quantity": "energy of the saddle, from the layer and the gas apart", "eV": {"r²SCAN+rVV10": 1.18, "HSE06-D3(BJ)": 1.1, "optB88-vdW": 0.9, "rev-vdW-DF2": 1.22, "ωB97M-V": 0.96}, "agreement": "The slab's 5 methods with dispersion agree on the sign, and span 0.32 eV, or 27% of r²SCAN+rVV10's value."}, {"quantity": "barrier, from the bound precursor to the saddle", "eV": {"r²SCAN+rVV10": 1.97, "HSE06-D3(BJ)": 2.0, "optB88-vdW": 1.88, "rev-vdW-DF2": 1.9, "ωB97M-V": 1.81}, "agreement": "The slab's 5 methods with dispersion span 0.19 eV, or 10% of r²SCAN+rVV10's value."}, {"quantity": "reaction energy with all the products on the surface, from the layer and the gas apart", "eV": {"r²SCAN+rVV10": 0.76, "HSE06-D3(BJ)": 0.66, "optB88-vdW": 0.5, "rev-vdW-DF2": 0.84, "ωB97M-V": 0.4}, "agreement": "The slab's 5 methods with dispersion agree on the sign, and span 0.44 eV, or 58% of r²SCAN+rVV10's value."}, {"quantity": "reaction energy with its last product in the gas, from the layer and the gas apart", "eV": {"r²SCAN+rVV10": 1.03, "HSE06-D3(BJ)": 0.93, "optB88-vdW": 0.83, "rev-vdW-DF2": 1.07, "ωB97M-V": 0.68}, "agreement": "The slab's 5 methods with dispersion agree on the sign, and span 0.39 eV, or 38% of r²SCAN+rVV10's value."}], "notes": ["ωB97M-V's values are less sure, since the program warned of the products on the surface and the surface without what leaves (unconfirmed state)."], "states": [{"state": "the reaction's top", "energy_eV": 1.18, "lengths_Å": {"Ru148–O130": 2.67, "Ru148–C159": 2.71}, "height_of_its_Ru_above_the_undisturbed_layer's_highest_heavy_atom_Å": 0.3, "bonded_neighbours_Å": {"O130": "C128 1.27, Ti49 2.08", "Ru148": "C163 1.88, C161 1.89, C150 2.07, C152 2.13, C151 2.26, C149 2.29", "C159": "O160 1.13"}, "bader_charges_e": {"O130": -1.24, "Ru148": 0.89, "C159": 1.14}, "gap_eV": {"r²SCAN+rVV10": 1.68, "HSE06-D3(BJ)": 2.58}, "dipole_e_Å": 1.14}, {"state": "the products on the surface", "energy_eV": 0.76, "lengths_Å": {"Ru148–O130": 2.28, "Ru148–C159": 3.83}, "height_of_its_Ru_above_the_undisturbed_layer's_highest_heavy_atom_Å": 0.1, "bonded_neighbours_Å": {"O130": "C128 1.28, Ti49 2.12, Ru148 2.28", "Ru148": "C163 1.88, C161 1.89, C150 2.06, C152 2.14, C151 2.26, C149 2.26, O130 2.28", "C159": "O160 1.13"}, "bader_charges_e": {"O130": -1.25, "Ru148": 0.91, "C159": 1.19}, "gap_eV": {"r²SCAN+rVV10": 1.67, "HSE06-D3(BJ)": 2.6}, "dipole_e_Å": 0.89}, {"state": "the surface without what leaves", "energy_eV": 1.03, "lengths_Å": {"Ru148–O130": 2.28}, "height_of_its_Ru_above_the_undisturbed_layer's_highest_heavy_atom_Å": 0.1, "bonded_neighbours_Å": {"O130": "C128 1.28, Ti49 2.13, Ru148 2.28", "Ru148": "C163 1.88, C161 1.89, C150 2.06, C152 2.14, C151 2.26, C149 2.26, O130 2.28"}, "bader_charges_e": {"O130": -1.25, "Ru148": 0.91}, "gap_eV": {"r²SCAN+rVV10": 1.67, "HSE06-D3(BJ)": 2.61}, "dipole_e_Å": 0.88}], "notes_on_the_results": {"doubts": ["Its saddle wasn't followed down to the reactants and the products."]}}], "not_searched": ["The layer leaves no site for addition of the face's O–H to its tmm ligand and its Ru."], "rates": {"celsius": [150, 250, 350], "gas_pressure_Pa": 10, "log10_collisions_with_a_site_per_second": [4.2, 4.2, 4.1], "the_whole_molecule": {"vibrations": "estimated", "entropy_of_adsorption_J_per_mol_K_at_250_C_and_1_bar": -184, "desorption": {"log10_prefactor_per_second_at_250_C": 17.6, "arrhenius_activation_energy_eV_at_250_C": {"r²SCAN+rVV10": 0.68, "rev-vdW-DF2": 0.57, "optB88-vdW": 0.87, "HSE06-D3(BJ)": 0.79, "ωB97M-V": 0.74}, "log10_rate_constant_per_second": {"r²SCAN+rVV10": [9.5, 11.0, 12.1], "rev-vdW-DF2": [10.8, 12.1, 12.9], "optB88-vdW": [7.2, 9.2, 10.5], "HSE06-D3(BJ)": [8.1, 10.0, 11.2], "ωB97M-V": [8.8, 10.5, 11.6], "spread": [3.6, 2.9, 2.4]}}, "log10_share_of_sites_taken_if_it_did_not_react": {"r²SCAN+rVV10": [-5.3, -6.9, -7.9], "rev-vdW-DF2": [-6.5, -7.9, -8.8], "optB88-vdW": [-3.0, -5.0, -6.4], "HSE06-D3(BJ)": [-3.9, -5.8, -7.0], "ωB97M-V": [-4.5, -6.3, -7.4], "spread": [3.5, 2.9, 2.4]}}, "reactions": [{"equation": "Ru(tmm)(CO)₃ → Ru(tmm)(CO)₂* + CO", "vibrations": "estimated", "over_its_transition_state_from_the_bound_molecule": {"log10_prefactor_per_second_at_250_C": 13.3, "arrhenius_activation_energy_eV_at_250_C": {"r²SCAN+rVV10": 1.91, "rev-vdW-DF2": 1.94, "optB88-vdW": 1.85, "HSE06-D3(BJ)": 1.93, "ωB97M-V": 1.72}, "log10_rate_constant_per_second": {"r²SCAN+rVV10": [-9.5, -5.1, -2.2], "rev-vdW-DF2": [-9.8, -5.4, -2.4], "optB88-vdW": [-8.8, -4.6, -1.7], "HSE06-D3(BJ)": [-9.7, -5.3, -2.3], "ωB97M-V": [-7.2, -3.3, -0.7], "spread": [2.6, 2.1, 1.7]}}, "log10_reverse_rate_constant_per_second": {"r²SCAN+rVV10": [7.5, 8.4, 9.0], "rev-vdW-DF2": [7.6, 8.5, 9.1], "optB88-vdW": [7.6, 8.5, 9.1], "HSE06-D3(BJ)": [7.6, 8.5, 9.1], "ωB97M-V": [7.6, 8.5, 9.2], "spread": [0.1, 0.1, 0.2]}, "desorption_of_its_by_product": "at once", "log10_chance_that_a_colliding_molecule_reacts_before_it_leaves": {"r²SCAN+rVV10": [-19.0, -16.2, -14.2], "rev-vdW-DF2": [-20.6, -17.5, -15.3], "optB88-vdW": [-16.0, -13.8, -12.2], "HSE06-D3(BJ)": [-17.8, -15.3, -13.5], "ωB97M-V": [-16.0, -13.8, -12.2], "spread": [4.6, 3.7, 3.1]}, "log10_rate_per_site_per_second_if_it_were_the_only_reaction": {"r²SCAN+rVV10": [-14.7, -12.0, -10.1], "rev-vdW-DF2": [-16.3, -13.3, -11.2], "optB88-vdW": [-11.8, -9.6, -8.1], "HSE06-D3(BJ)": [-13.6, -11.1, -9.3], "ωB97M-V": [-11.8, -9.6, -8.1], "spread": [4.5, 3.7, 3.1]}}, {"equation": "[C₂H₃O₂]* + Ru(tmm)(CO)₃ → [C₂H₃O₂]Ru(tmm)(CO)₂* + CO, where the inhibitor's group is in square brackets", "vibrations": "estimated", "over_its_transition_state_from_the_bound_molecule": {"log10_prefactor_per_second_at_250_C": 13.5, "log10_rate_constant_per_second": {"r²SCAN+rVV10": [-9.6, -5.2, -2.2], "rev-vdW-DF2": [-8.8, -4.6, -1.7], "optB88-vdW": [-8.6, -4.4, -1.5], "HSE06-D3(BJ)": [-10.0, -5.5, -2.5], "ωB97M-V": [-7.7, -3.7, -0.9], "spread": [2.3, 1.8, 1.6]}}, "log10_rate_per_site_per_second_if_it_were_the_only_reaction": {"r²SCAN+rVV10": [-14.9, -12.1, -10.1], "rev-vdW-DF2": [-15.4, -12.5, -10.5], "optB88-vdW": [-11.6, -9.4, -7.9], "HSE06-D3(BJ)": [-13.9, -11.3, -9.5], "ωB97M-V": [-12.3, -10.0, -8.4], "spread": [3.8, 3.1, 2.6]}}]}}, "on_the_layer_with_one_molecule_missing": {"the_layer_alone": {"room_above_the_roomiest_site_Å": 4.8, "gap_eV": {"r²SCAN+rVV10": 3.0, "HSE06-D3(BJ)": 4.14}, "band_edges_from_the_vacuum_eV": {"r²SCAN+rVV10": {"highest_filled": -6.6, "lowest_empty": -3.6}, "HSE06-D3(BJ)": {"highest_filled": -7.3, "lowest_empty": -3.16}}, "dipole_e_Å": 1.26}, "binding": {"value": {"quantity": "adsorption energy of the whole precursor, which is negative where it binds", "eV": {"r²SCAN+rVV10": -0.79, "HSE06-D3(BJ)": -0.92, "optB88-vdW": -0.98, "rev-vdW-DF2": -0.69, "ωB97M-V": -0.83}, "agreement": "The slab's 5 methods with dispersion agree on the sign, and span 0.29 eV, or 37% of r²SCAN+rVV10's value."}, "held_by": "hydrogen bonding of its O to the face's H", "shortest_distances_Å": {"its O to the face's H": 2.05}, "height_of_its_Ru_above_the_undisturbed_layer's_highest_heavy_atom_Å": 1.1, "bader_charge_of_the_bound_molecule_e": 0.0}, "reactions": [{"sort": "addition of the face's O–H to its tmm ligand and its Ru", "equation": "O–H* + Ru(tmm)(CO)₃ → O–Ru(CO)₃(tmm·H)*"}, {"sort": "loss of its CO to the gas", "equation": "Ru(tmm)(CO)₃ → Ru(tmm)(CO)₂* + CO"}, {"sort": "an attack at a lone pair of the inhibitor's O", "equation": "[C₂H₃O₂]* + Ru(tmm)(CO)₃ → [C₂H₃O₂]Ru(tmm)(CO)₂* + CO", "outcome": "DFT converged a saddle. On the way in between the inhibitors, the potential found no hump that lay above both its own top of the reaction and a level 1.1 eV under the gas.", "doubts": ["Some of these results are doubtful; see the notes after them."], "values": [{"quantity": "energy of the saddle, from the layer and the gas apart", "eV": {"r²SCAN+rVV10": 1.23, "HSE06-D3(BJ)": 1.16, "optB88-vdW": 1.0, "rev-vdW-DF2": 1.31, "ωB97M-V": 1.0}, "agreement": "The slab's 5 methods with dispersion agree on the sign, and span 0.31 eV, or 25% of r²SCAN+rVV10's value."}, {"quantity": "barrier, from the bound precursor to the saddle", "eV": {"r²SCAN+rVV10": 2.02, "HSE06-D3(BJ)": 2.09, "optB88-vdW": 1.98, "rev-vdW-DF2": 2.0, "ωB97M-V": 1.83}, "agreement": "The slab's 5 methods with dispersion span 0.26 eV, or 13% of r²SCAN+rVV10's value."}, {"quantity": "reaction energy with all the products on the surface, from the layer and the gas apart", "eV": {"r²SCAN+rVV10": 0.8, "HSE06-D3(BJ)": 0.68, "optB88-vdW": 0.58, "rev-vdW-DF2": 0.9, "ωB97M-V": 0.47}, "agreement": "The slab's 5 methods with dispersion agree on the sign, and span 0.43 eV, or 54% of r²SCAN+rVV10's value."}, {"quantity": "reaction energy with its last product in the gas, from the layer and the gas apart", "eV": {"r²SCAN+rVV10": 1.02, "HSE06-D3(BJ)": 0.91, "optB88-vdW": 0.85, "rev-vdW-DF2": 1.08, "ωB97M-V": 0.71}, "agreement": "The slab's 5 methods with dispersion agree on the sign, and span 0.37 eV, or 36% of r²SCAN+rVV10's value."}], "notes": ["ωB97M-V's values are less sure, since the program warned of the surface without what leaves (unconfirmed state)."], "states": [{"state": "the reaction's top", "energy_eV": 1.23, "lengths_Å": {"Ru143–O125": 2.68, "Ru143–C154": 2.79}, "height_of_its_Ru_above_the_undisturbed_layer's_highest_heavy_atom_Å": 1.6, "bonded_neighbours_Å": {"O125": "C123 1.27, Ti49 2.09", "Ru143": "C156 1.87, C158 1.90, C145 2.07, C147 2.13, C144 2.25, C146 2.31", "C154": "O155 1.13"}, "bader_charges_e": {"O125": -1.24, "Ru143": 0.89, "C154": 1.15}, "gap_eV": {"r²SCAN+rVV10": 1.7, "HSE06-D3(BJ)": 2.6}, "dipole_e_Å": 1.21}, {"state": "the products on the surface", "energy_eV": 0.8, "lengths_Å": {"Ru143–O125": 2.26, "Ru143–C154": 4.85}, "height_of_its_Ru_above_the_undisturbed_layer's_highest_heavy_atom_Å": 1.3, "bonded_neighbours_Å": {"O125": "C123 1.28, Ti49 2.12, Ru143 2.26", "Ru143": "C156 1.87, C158 1.89, C145 2.06, C147 2.15, C146 2.25, C144 2.26, O125 2.26", "C154": "O155 1.13"}, "bader_charges_e": {"O125": -1.25, "Ru143": 0.92, "C154": 1.22}, "gap_eV": {"r²SCAN+rVV10": 1.66, "HSE06-D3(BJ)": 2.62}, "dipole_e_Å": 0.98}, {"state": "the surface without what leaves", "energy_eV": 1.02, "lengths_Å": {"Ru143–O125": 2.25}, "height_of_its_Ru_above_the_undisturbed_layer's_highest_heavy_atom_Å": 1.3, "bonded_neighbours_Å": {"O125": "C123 1.28, Ti49 2.11, Ru143 2.25", "Ru143": "C156 1.87, C158 1.89, C145 2.06, C147 2.15, C146 2.25, C144 2.25, O125 2.25"}, "bader_charges_e": {"O125": -1.25, "Ru143": 0.92}, "gap_eV": {"r²SCAN+rVV10": 1.61, "HSE06-D3(BJ)": 2.57}, "dipole_e_Å": 0.94}], "notes_on_the_results": {"doubts": ["Its saddle wasn't followed down to the reactants and the products."]}}], "rates": {"celsius": [150, 250, 350], "gas_pressure_Pa": 10, "log10_collisions_with_a_site_per_second": [4.2, 4.2, 4.1], "the_whole_molecule": {"vibrations": "estimated", "entropy_of_adsorption_J_per_mol_K_at_250_C_and_1_bar": -184, "desorption": {"log10_prefactor_per_second_at_250_C": 17.6, "arrhenius_activation_energy_eV_at_250_C": {"r²SCAN+rVV10": 0.68, "rev-vdW-DF2": 0.58, "optB88-vdW": 0.86, "HSE06-D3(BJ)": 0.81, "ωB97M-V": 0.72}, "log10_rate_constant_per_second": {"r²SCAN+rVV10": [9.4, 11.0, 12.0], "rev-vdW-DF2": [10.6, 12.0, 12.8], "optB88-vdW": [7.3, 9.2, 10.6], "HSE06-D3(BJ)": [7.9, 9.8, 11.0], "ωB97M-V": [9.0, 10.7, 11.8], "spread": [3.3, 2.8, 2.2]}}, "log10_share_of_sites_taken_if_it_did_not_react": {"r²SCAN+rVV10": [-5.2, -6.8, -7.9], "rev-vdW-DF2": [-6.4, -7.8, -8.7], "optB88-vdW": [-3.0, -5.1, -6.4], "HSE06-D3(BJ)": [-3.7, -5.6, -6.9], "ωB97M-V": [-4.8, -6.5, -7.6], "spread": [3.4, 2.7, 2.3]}}, "reactions": [{"equation": "O–H* + Ru(tmm)(CO)₃ → O–Ru(CO)₃(tmm·H)*"}, {"equation": "Ru(tmm)(CO)₃ → Ru(tmm)(CO)₂* + CO"}, {"equation": "[C₂H₃O₂]* + Ru(tmm)(CO)₃ → [C₂H₃O₂]Ru(tmm)(CO)₂* + CO, where the inhibitor's group is in square brackets", "vibrations": "estimated", "over_its_transition_state_from_the_bound_molecule": {"log10_prefactor_per_second_at_250_C": 13.6, "log10_rate_constant_per_second": {"r²SCAN+rVV10": [-10.2, -5.7, -2.6], "rev-vdW-DF2": [-9.9, -5.5, -2.4], "optB88-vdW": [-9.7, -5.2, -2.2], "HSE06-D3(BJ)": [-11.0, -6.3, -3.1], "ωB97M-V": [-8.0, -3.9, -1.1], "spread": [3.0, 2.4, 2.0]}}, "log10_rate_per_site_per_second_if_it_were_the_only_reaction": {"r²SCAN+rVV10": [-15.4, -12.5, -10.5], "rev-vdW-DF2": [-16.3, -13.3, -11.1], "optB88-vdW": [-12.7, -10.3, -8.6], "HSE06-D3(BJ)": [-14.7, -11.9, -10.0], "ωB97M-V": [-12.8, -10.3, -8.7], "spread": [3.6, 3.0, 2.5]}}]}}, "notes_on_the_results": {"doubts": ["This is one patch of 1.5 nm² of one glass, whose sites differ from each other and from other patches'. It has a hollow about 5 Å deep. In r²SCAN+rVV10 its three water molecules gain 1.35, 1.05 and 0.44 eV in turn, so the last is too weakly bound to stay even in moist air, and the second would probably desorb in a hot, dry reactor."]}, "run_times": ["annealing of the layer with the learned potential PET-MAD and D3(BJ), 2 runs (142 to 147 atoms): 449 to 777 s each on 16 vCPUs (AMD EPYC).", "search for the precursor's poses on the layer with the learned potential PET-MAD and D3(BJ), 2 runs (159 to 164 atoms): 846 to 986 s each on 16 vCPUs (Intel Xeon).", "search for the precursor's reaction in the layer with the learned potential PET-MAD and D3(BJ), 5 runs (159 to 164 atoms): 1,696 to 3,241 s each on 16 vCPUs (AMD EPYC, Intel Xeon).", "r²SCAN+rVV10 relaxation of a molecule in the DFT code, with the learned potential PET-MAD choosing the steps, 2 runs (2 to 17 atoms): 14 to 42 s each on 8 vCPUs (AMD EPYC).", "r²SCAN+rVV10 single point of a molecule in the DFT code, with a search for lower electronic states, 2 runs (2 to 17 atoms): 18 to 45 s each on 8 vCPUs (AMD EPYC).", "r²SCAN+rVV10 relaxation, with the learned potential PET-MAD choosing the steps, 23 runs (142 to 164 atoms): 43 to 315 s each on 16 vCPUs (AMD EPYC, Intel Xeon).", "anneals by molecular dynamics, and relaxations with a learned potential, and not DFT, 8 runs (159 to 164 atoms): 121 to 191 s each on one shared H100.", "r²SCAN+rVV10 single point, with a search for lower electronic states, 18 runs (142 to 164 atoms): 120 to 1,577 s each on 16 vCPUs (AMD EPYC, Intel Xeon).", "r²SCAN+rVV10 search for a saddle in the DFT code, with the learned potential PET-MAD choosing the steps, 8 runs (159 to 164 atoms): 290 to 1,306 s each on 16 vCPUs (AMD EPYC, Intel Xeon).", "rev-vdW-DF2 single point, with a search for lower electronic states, 2 runs (142 to 147 atoms): 76 to 85 s each on 16 vCPUs (AMD EPYC, Intel Xeon).", "optB88-vdW single point, with a search for lower electronic states, 2 runs (142 to 147 atoms): 62 to 72 s each on 16 vCPUs (AMD EPYC).", "HSE06-D3(BJ) single point, with a search for lower electronic states, 2 runs (142 to 147 atoms): 18 s each on one H200.", "ωB97M-V single point, with a search for lower electronic states (147 atoms): 47 s on one H100.", "rev-vdW-DF2 single point of a molecule in the DFT code, with a search for lower electronic states, 2 runs (2 to 17 atoms): 12 to 36 s each on 8 vCPUs (AMD EPYC).", "optB88-vdW single point of a molecule in the DFT code, with a search for lower electronic states, 2 runs (2 to 17 atoms): 10 to 38 s each on 8 vCPUs (AMD EPYC).", "HSE06-D3(BJ) single point of a molecule in the DFT code, with a search for lower electronic states (17 atoms): 16 s on one H200.", "ωB97M-V single point of a molecule in the DFT code, with a search for lower electronic states (17 atoms): 24 s on one H200.", "HSE06-D3(BJ) single point of a molecule in the DFT code, with a search for lower electronic states (2 atoms): 11 s on 8 vCPUs (AMD EPYC).", "ωB97M-V single point of a molecule in the DFT code, with a search for lower electronic states (2 atoms): 28 s on 8 vCPUs (AMD EPYC).", "rev-vdW-DF2 single points on 7 structures in the DFT code, with a search for lower electronic states (164 atoms): 1,147 s on 16 vCPUs (AMD EPYC).", "optB88-vdW single points on 7 structures in the DFT code, with a search for lower electronic states (164 atoms): 1,187 s on 16 vCPUs (Intel Xeon).", "HSE06-D3(BJ) single points on 7 structures in the DFT code, with a search for lower electronic states (164 atoms): 160 s on one H100.", "ωB97M-V single points on 7 structures in the DFT code, with a search for lower electronic states (164 atoms): 879 s on one H100.", "ωB97M-V single point, with a search for lower electronic states (142 atoms): 44 s on one H200.", "rev-vdW-DF2 single points on 9 structures in the DFT code, with a search for lower electronic states (159 atoms): 951 s on 16 vCPUs (Intel Xeon).", "optB88-vdW single points on 9 structures in the DFT code, with a search for lower electronic states (159 atoms): 1,530 s on 16 vCPUs (Intel Xeon).", "HSE06-D3(BJ) single points on 9 structures in the DFT code, with a search for lower electronic states (159 atoms): 206 s on one H100.", "ωB97M-V single points on 9 structures in the DFT code, with a search for lower electronic states (159 atoms): 1,162 s on one H100.", "r²SCAN+rVV10 force constants by finite differences in the DFT code, 3 runs (142 to 159 atoms): 258 to 771 s each on 16 vCPUs (AMD EPYC).", "r²SCAN+rVV10 force constants by finite differences in the DFT code (17 atoms): 810 s on 8 vCPUs (AMD EPYC)."]}